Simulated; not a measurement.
{"formula": "C16H10AgClN2O4", "space_group": "Pc", "property": "electric field gradients and quadrupole couplings", "method": {"name": "r²SCAN+rVV10", "program": "dft", "known_error": "In our tests on 74 crystals, 83 quadrupole couplings of various elements lay typically 10% from the measured ones, and within 25% four times in five, though small ones can be far off."}, "notes": ["The gradients are for atoms at rest. Vzz is the tensor's principal value of largest size. A coupling is the size of eQVzz/h, for the isotope's tabulated quadrupole moment Q (Stone, IAEA, INDC(NDS)-0833, 2021). A site's number counts its element's sites in the structure's order.", "Our tests had no ²H, and no ¹⁴N in a molecule. Where water or a CH₃, NH₃ or NH₄ group turns, a measured coupling is an average, and can be far smaller.", "The remaining notes are on the crystal's structure and ground state.", "r²SCAN+rVV10 puts Cu's and Ag's filled d levels too high, so such a compound's gap is typically 0.6 to 1.1 eV too narrow, and can close."], "caution": "Some of these results are doubtful; see the notes after them.", "structure": {"cell": {"a": 10.566, "b": 5.348, "c": 13.404, "beta": 114.4}, "sites": [["Ag", "2a", -0.0028, 0.2005, -0.004], ["C", "2a", 0.083, 0.1431, 0.2394], ["C", "2a", 0.0957, 0.0141, 0.3331], ["C", "2a", 0.4632, 0.0365, 0.885], ["C", "2a", 0.4906, 0.1494, 0.4627], ["C", "2a", 0.5528, 0.4587, 0.1302], ["C", "2a", 0.5645, 0.2139, 0.8942], ["C", "2a", 0.5822, 0.2785, 0.2103], ["C", "2a", 0.6215, 0.1685, 0.5514], ["C", "2a", 0.6503, 0.3564, 0.6367], ["C", "2a", 0.6942, 0.1968, 0.9796], ["C", "2a", 0.7122, 0.2739, 0.2991], ["C", "2a", 0.7261, -0.0033, 0.557], ["C", "2a", 0.7795, 0.3557, 0.7293], ["C", "2a", 0.8098, 0.454, 0.3081], ["C", "2a", 0.8611, 0.0099, 0.648], ["C", "2a", 0.8813, 0.1663, 0.7383], ["O", "2a", 0.0567, 0.3464, 0.5822], ["O", "2a", 0.2142, 0.4564, 0.5055], ["O", "2a", 0.238, 0.0663, 0.5968], ["O", "2a", 0.2907, 0.4434, 0.6989], ["N", "2a", 0.9665, 0.1327, 0.1484], ["N", "2a", 0.9961, 0.139, 0.8325], ["H", "2a", 0.1669, 0.258, 0.2382], ["H", "2a", 0.1866, 0.034, 0.4095], ["H", "2a", 0.3624, 0.0485, 0.8167], ["H", "2a", 0.4091, 0.2802, 0.4554], ["H", "2a", 0.4526, 0.4534, 0.0614], ["H", "2a", 0.5044, 0.139, 0.2028], ["H", "2a", 0.5403, 0.3646, 0.8353], ["H", "2a", 0.737, 0.1279, 0.3603], ["H", "2a", 0.771, 0.3405, 0.9894], ["H", "2a", 0.9123, 0.443, 0.3749], ["Cl", "2a", 0.2015, 0.3289, 0.5966]], "relaxed_in": "r²SCAN+rVV10", "starting_structure": "a measured one from the Crystallography Open Database"}, "values": {"sites": {"Ag": {"Vzz_1e21_V_per_m2": -17.6, "asymmetry": 0.16}, "C1": {"Vzz_1e21_V_per_m2": 3.09, "asymmetry": 0.83}, "C2": {"Vzz_1e21_V_per_m2": 3.09, "asymmetry": 0.85}, "C3": {"Vzz_1e21_V_per_m2": 3.49, "asymmetry": 0.04}, "C4": {"Vzz_1e21_V_per_m2": 2.98, "asymmetry": 0.21}, "C5": {"Vzz_1e21_V_per_m2": 3.15, "asymmetry": 0.21}, "C6": {"Vzz_1e21_V_per_m2": 3.32, "asymmetry": 0.04}, "C7": {"Vzz_1e21_V_per_m2": 3.45, "asymmetry": 0.06}, "C8": {"Vzz_1e21_V_per_m2": 2.75, "asymmetry": 0.26}, "C9": {"Vzz_1e21_V_per_m2": 2.73, "asymmetry": 0.29}, "C10": {"Vzz_1e21_V_per_m2": 2.9, "asymmetry": 0.24}, "C11": {"Vzz_1e21_V_per_m2": 3.17, "asymmetry": 0.05}, "C12": {"Vzz_1e21_V_per_m2": 2.14, "asymmetry": 0.49}, "C13": {"Vzz_1e21_V_per_m2": 2.19, "asymmetry": 0.48}, "C14": {"Vzz_1e21_V_per_m2": 2.84, "asymmetry": 0.23}, "C15": {"Vzz_1e21_V_per_m2": 2.49, "asymmetry": 0.84}, "C16": {"Vzz_1e21_V_per_m2": 2.46, "asymmetry": 0.89}, "O1": {"Vzz_1e21_V_per_m2": 19.7, "asymmetry": 0.06, "isotope": "17O", "quadrupole_coupling_size_MHz": 12.2, "highest_NQR_line_MHz": 3.66}, "O2": {"Vzz_1e21_V_per_m2": 19.5, "asymmetry": 0.05, "isotope": "17O", "quadrupole_coupling_size_MHz": 12.1, "highest_NQR_line_MHz": 3.63}, "O3": {"Vzz_1e21_V_per_m2": 19.8, "asymmetry": 0.04, "isotope": "17O", "quadrupole_coupling_size_MHz": 12.2, "highest_NQR_line_MHz": 3.67}, "O4": {"Vzz_1e21_V_per_m2": 19.3, "asymmetry": 0.02, "isotope": "17O", "quadrupole_coupling_size_MHz": 12.0, "highest_NQR_line_MHz": 3.59}, "N1": {"Vzz_1e21_V_per_m2": -7.54, "asymmetry": 0.3, "isotope": "14N", "quadrupole_coupling_size_MHz": 3.72, "highest_NQR_line_MHz": 3.07}, "N2": {"Vzz_1e21_V_per_m2": -7.36, "asymmetry": 0.31, "isotope": "14N", "quadrupole_coupling_size_MHz": 3.64, "highest_NQR_line_MHz": 3.01}, "H1": {"Vzz_1e21_V_per_m2": 2.68, "asymmetry": 0.1, "isotope": "2H", "quadrupole_coupling_size_MHz": 0.185, "highest_NQR_line_MHz": 0.143}, "H2": {"Vzz_1e21_V_per_m2": 2.75, "asymmetry": 0.08, "isotope": "2H", "quadrupole_coupling_size_MHz": 0.19, "highest_NQR_line_MHz": 0.147}, "H3": {"Vzz_1e21_V_per_m2": 2.87, "asymmetry": 0.05, "isotope": "2H", "quadrupole_coupling_size_MHz": 0.198, "highest_NQR_line_MHz": 0.151}, "H4": {"Vzz_1e21_V_per_m2": 2.85, "asymmetry": 0.08, "isotope": "2H", "quadrupole_coupling_size_MHz": 0.197, "highest_NQR_line_MHz": 0.152}, "H5": {"Vzz_1e21_V_per_m2": 2.86, "asymmetry": 0.08, "isotope": "2H", "quadrupole_coupling_size_MHz": 0.198, "highest_NQR_line_MHz": 0.152}, "H6": {"Vzz_1e21_V_per_m2": 2.83, "asymmetry": 0.05, "isotope": "2H", "quadrupole_coupling_size_MHz": 0.196, "highest_NQR_line_MHz": 0.149}, "H7": {"Vzz_1e21_V_per_m2": 2.84, "asymmetry": 0.05, "isotope": "2H", "quadrupole_coupling_size_MHz": 0.196, "highest_NQR_line_MHz": 0.149}, "H8": {"Vzz_1e21_V_per_m2": 2.86, "asymmetry": 0.05, "isotope": "2H", "quadrupole_coupling_size_MHz": 0.198, "highest_NQR_line_MHz": 0.151}, "H9": {"Vzz_1e21_V_per_m2": 2.85, "asymmetry": 0.05, "isotope": "2H", "quadrupole_coupling_size_MHz": 0.197, "highest_NQR_line_MHz": 0.15}, "H10": {"Vzz_1e21_V_per_m2": 2.81, "asymmetry": 0.06, "isotope": "2H", "quadrupole_coupling_size_MHz": 0.194, "highest_NQR_line_MHz": 0.148}, "Cl": {"Vzz_1e21_V_per_m2": -0.51, "asymmetry": 0.8, "Vzz_axis": "towards a neighbouring O", "isotope": "35Cl", "quadrupole_coupling_size_MHz": 1.02, "highest_NQR_line_MHz": 0.56}}}, "ground_state": {"method": "r²SCAN+rVV10", "program": "dft", "energy_above_hull_meV_per_atom": 489, "magnetic_order": "none"}, "notes_on_the_results": {"notes": ["By Löwdin's projections, Cl's p orbital along the axis of Vzz holds 1.01 electrons, and the two across it 1.01 each on average. These counts move charge from anions to cations, so they compare only between sites with like neighbours, and to about 0.03 electron. In our tests an imbalance of under 0.2 electron followed the gradient poorly.", "Where the asymmetry is near 1, Vzz's sign and axis say little.", "The remaining notes are on the crystal's structure and ground state.", "The crystal's relaxation moved far from the starting structure.", "Its volume ends 6% smaller than in the measured structure from which it began. The calculation leaves out thermal and zero-point expansion."]}, "run_times": {"this_property": ["r²SCAN+rVV10 single point with electric field gradients (68 atoms, 60 k-points): 39 s on 16 vCPUs (AMD EPYC).", "r²SCAN+rVV10 single point (68 atoms, 60 k-points): 53 s on 16 vCPUs (AMD EPYC).", "Together these used 25 vCPU-minutes."]}}